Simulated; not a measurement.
{"material": "amorphous SiO₂/largely crystalline HfO₂ with an oxide layer of 75% Dy and 25% Rb", "family": "dipole layers between amorphous silica and largely crystalline hafnia", "design": {"dopant": "Rb", "codopant": "Dy", "share": 75}, "added_cations_1e14_per_cm2": {"Dy": 5.44, "Rb": 1.81}, "method": "Learned potentials made this structure. NEP89 quenched the two films, and PET-MAD relaxed them, and then, with every mass set to 25 u, melted the middle of the stack at 5000 K, held it at 3200 K for 4.5 ps, cooled it to 1400 K in 9 ps and then to 100 K, and relaxed it. r²SCAN in our DFT code at 500 eV (PAW, Γ point, dipole correction) then relaxed it for up to 12 steps, towards 0.12 eV/Å. Atoms tagged 0 stayed where the potentials put them, and those tagged 2 moved as one body. The undoped stacks' and crystalline oxides' values were calculated beforehand in our DFT code, with the same PAW files. A threshold shift is the vacuum step of a blank, which is the same stack with a layer of HfO₂, less this stack's. The learned potential is poor for open 4f shells, so it melted Y in place of Dy, and only the DFT relaxation tells the two apart. There Dy is trivalent, with its 4f electrons held in the core, so their levels are left out of the gap.", "check_against_measurements": "This method missed its check: for six elements, differences between mean shifts were 0.32 V off, where 0.25 was allowed and predicting no change gives 0.44. That supports a large change's direction, and not its size. The other quantities are unchecked. Measured with Dy alone, in other stacks: about −0.25 V from a 1 nm cap, of which an unknown share reached the interface (Van Elshocht et al., Journal of Vacuum Science and Technology B 27, 209, 2009). No measured shift was compared for Rb.", "limits": "There is no silicon channel, gate metal or fixed charge, and the layer was put at the interface by hand. The potentials have no explicit long-range electrostatics. PET-MAD's energies favour large dipoles more than r²SCAN's do, so it probably exaggerates differences between layers. The slab's free faces can set its gap. The melt's height is fixed by an assumed volume for each oxide, which the added thickness mostly repeats.", "note": "This is one small glass. Its step scatters from glass to glass by 0.6 to 1.2 V, depending on the layer, so only the mean of many is a prediction. A state's shares are as our DFT code divides it among the atoms, and another division would give other shares.", "caution": "Some of these results are doubtful; see the notes after them.", "zero_of_the_shifts": "The blank only adds HfO₂ to HfO₂, which should shift nothing, yet its vacuum step lies 0.26 ± 0.05 V from that of the stack with no layer, for an unknown cause. So the zero of these shifts is unsure by about that much, and those from the blank were mostly more negative than the measured ones.", "threshold_shift_of_all_cells_V": {"mean": -0.789, "standard_error": 0.092, "cells": 127, "mean_from_the_stack_with_no_layer": -0.521}, "r2SCAN": {"vacuum_step_hafnia_less_silica_eV": 0.729, "slab_gap_eV": 3.311, "highest_filled_state_shares": {"O": 0.94, "Si": 0.01, "Hf": 0.02, "Dy": 0.03, "Rb": 0.0}, "lowest_empty_state_shares": {"O": 0.59, "Si": 0.31, "Hf": 0.0, "Dy": 0.06, "Rb": 0.04}, "threshold_shift_V": -2.347, "largest_force_left_eV_per_angstrom": 0.071, "dopants": {"Dy": {"effective_coordination_number": 5.36, "oxygen_bond_angstrom": 2.281, "share_of_its_oxygens_on_Si": 0.58, "share_of_its_oxygens_on_Hf": 0.46}, "Rb": {"effective_coordination_number": 4.37, "oxygen_bond_angstrom": 2.89, "share_of_its_oxygens_on_Si": 1.0, "share_of_its_oxygens_on_Hf": 0.11}}, "Si_O_Si_bridges": 41, "oxygens_on_one_Si": 14, "O_O_bonds": 0}, "structure_from_the_learned_potentials": {"cell_angstrom": [10.5, 10.5, 30.0], "elements": "O O O O O O Si Si O Si Si O Si Si O O O Si O O O O O Si O Si O O O O O O Si O O Si Si Si O Si O O O O Si O O O Si O O Si Si Si O Si O O O Si O Si O O O Si O O O Si O O O Hf O Hf O O Hf O O O O O Hf Hf O O O O O O Hf O Hf O O O O Hf O O O O O O Hf Hf Hf Hf O O Hf O O O Hf Hf O O O Hf O O O Hf Hf Hf O Hf O O O Hf Hf O O Hf O O O O O Hf Dy Dy Dy O O Dy Rb O O Rb O Dy Dy O O O O O", "tags": "010010110101110000001111100001100101110110010101000011100010001111111111211221122212122212112112111122211112121122222122212122222121121112112111111111111111111111", "positions_angstrom": [[6.141, 8.973, 7.785], [2.548, 8.551, 14.504], [9.391, 1.949, 9.545], [10.166, 5.298, 6.739], [0.932, 7.88, 10.46], [6.963, 2.756, 8.898], [8.331, 3.222, 9.696], [2.672, 4.321, 15.585], [1.742, 6.793, 5.967], [5.072, 9.296, 10.894], [8.683, 5.002, 7.345], [8.405, 0.509, 11.581], [1.124, 9.271, 14.358], [6.914, 0.674, 12.313], [5.403, 3.307, 6.94], [3.148, 7.397, 8.144], [1.824, 9.548, 8.468], [3.17, 6.574, 6.739], [3.683, 3.306, 8.918], [4.172, 9.455, 9.535], [6.472, 8.543, 10.673], [8.244, 3.502, 11.272], [9.025, 7.951, 11.263], [1.438, 5.474, 13.143], [4.118, 8.714, 12.106], [0.199, 6.823, 6.49], [8.494, 9.266, 7.061], [4.538, 7.1, 6.011], [6.724, 8.22, 5.49], [1.172, 3.912, 12.869], [3.211, 9.281, 16.939], [7.877, 6.436, 7.124], [0.592, 8.653, 9.055], [4.743, 6.496, 11.177], [10.077, 9.801, 9.539], [8.984, 0.408, 10.046], [0.022, 7.789, 11.844], [9.24, 8.291, 16.086], [7.638, 0.006, 9.3], [7.471, 7.5, 11.453], [6.941, 10.38, 13.739], [3.407, 5.007, 6.991], [8.854, 4.558, 8.919], [2.668, 6.252, 12.442], [5.357, 8.448, 6.428], [1.159, 0.365, 14.698], [4.016, 9.436, 6.77], [6.691, 1.039, 16.062], [8.147, 7.855, 6.279], [7.968, 3.675, 6.66], [6.979, 1.038, 6.952], [7.304, 10.127, 7.773], [6.956, 3.713, 12.29], [5.742, 5.526, 10.385], [8.623, 9.74, 15.672], [4.506, 4.257, 7.907], [0.11, 7.644, 7.892], [5.345, 5.358, 8.82], [7.131, 7.457, 12.981], [3.329, 9.028, 8.219], [9.567, 7.525, 5.511], [6.842, 2.643, 7.288], [0.173, 6.389, 12.657], [8.856, 1.625, 14.541], [5.58, 0.256, 11.45], [7.824, 0.506, 15.053], [5.756, 4.138, 11.24], [8.664, 5.311, 18.835], [7.239, 6.138, 10.567], [4.054, 7.089, 12.533], [0.405, 8.99, 12.907], [4.058, 3.833, 14.903], [10.298, 3.567, 24.508], [3.347, 9.137, 19.087], [10.184, 7.771, 20.396], [10.296, 10.257, 22.983], [5.047, 9.139, 22.695], [6.849, 5.248, 20.828], [5.043, 6.527, 20.263], [5.046, 6.417, 22.496], [5.047, 3.888, 22.686], [6.795, 3.568, 24.505], [3.424, 2.484, 20.257], [8.546, 9.142, 22.69], [5.065, 1.171, 20.393], [6.796, 5.006, 22.976], [10.299, 6.373, 24.448], [10.294, 1.124, 24.46], [1.63, 3.039, 15.716], [1.546, 9.138, 22.691], [10.293, 5.242, 20.9], [3.233, 5.236, 20.743], [1.546, 7.665, 24.08], [3.231, 10.473, 20.812], [3.161, 4.062, 18.887], [8.548, 3.892, 22.694], [8.604, 10.396, 18.902], [1.575, 7.954, 18.627], [8.7, 2.768, 18.79], [5.26, 2.561, 16.004], [5.054, 1.166, 22.499], [8.547, 6.42, 22.493], [3.294, 8.813, 24.51], [6.806, 0.114, 20.918], [3.257, 7.748, 20.629], [1.528, 0.061, 18.738], [6.999, 4.06, 18.785], [1.547, 2.418, 24.084], [8.489, 6.55, 20.417], [5.046, 7.666, 24.083], [6.944, 7.678, 19.941], [6.542, 2.461, 19.955], [10.299, 5.004, 22.977], [3.297, 6.371, 24.452], [1.551, 6.415, 22.494], [10.295, 8.815, 24.507], [3.296, 10.252, 22.982], [10.34, 9.302, 19.106], [6.796, 6.374, 24.451], [6.797, 8.816, 24.508], [8.548, 1.172, 22.499], [1.581, 1.406, 20.348], [1.548, 3.885, 22.69], [1.804, 5.539, 14.78], [3.298, 3.565, 24.507], [3.298, 5.003, 22.977], [8.546, 7.67, 24.078], [5.048, 2.42, 24.081], [3.299, 1.123, 24.451], [8.468, 1.305, 20.295], [1.543, 1.165, 22.502], [4.753, 7.743, 18.652], [8.692, 6.97, 15.445], [6.797, 10.258, 22.984], [10.301, 3.922, 19.318], [10.36, 10.494, 20.809], [3.969, 2.584, 17.52], [8.547, 2.419, 24.085], [4.971, 10.443, 18.81], [1.417, 2.739, 18.695], [6.801, 1.125, 24.459], [1.406, 5.251, 18.925], [4.096, 0.952, 15.338], [1.544, 6.643, 20.37], [4.677, 9.329, 15.0], [6.666, 9.038, 18.171], [6.738, 6.415, 14.764], [0.358, 8.471, 15.637], [10.328, 2.494, 20.717], [2.224, 7.333, 16.507], [1.387, 2.651, 7.823], [6.552, 2.192, 12.714], [4.67, 7.03, 14.014], [3.578, 2.566, 11.479], [5.064, 4.932, 18.979], [2.469, 1.046, 16.734], [0.292, 2.321, 14.138], [6.117, 8.299, 16.181], [9.226, 8.243, 17.711], [2.98, 5.16, 16.945], [6.527, 3.864, 16.893], [7.129, 4.588, 13.578]]}, "structure_after_r2SCAN": {"cell_angstrom": [10.5, 10.5, 30.0], "elements": "O O O O O O Si Si O Si Si O Si Si O O O Si O O O O O Si O Si O O O O O O Si O O Si Si Si O Si O O O O Si O O O Si O O Si Si Si O Si O O O Si O Si O O O Si O O O Si O O O Hf O Hf O O Hf O O O O O Hf Hf O O O O O O Hf O Hf O O O O Hf O O O O O O Hf Hf Hf Hf O O Hf O O O Hf Hf O O O Hf O O O Hf Hf Hf O Hf O O O Hf Hf O O Hf O O O O O Hf Dy Dy Dy O O Dy Rb O O Rb O Dy Dy O O O O O", "tags": "010010110101110000001111100001100101110110010101000011100010001111111111211221122212122212112112111122211112121122222122212122222121121112112111111111111111111111", "positions_angstrom": [[6.141, 8.973, 7.785], [2.483, 8.422, 14.017], [9.391, 1.949, 9.545], [10.166, 5.298, 6.739], [0.873, 7.815, 10.407], [6.963, 2.756, 8.898], [8.333, 3.213, 9.686], [2.76, 4.166, 15.061], [1.742, 6.793, 5.967], [5.105, 9.196, 10.843], [8.683, 5.002, 7.345], [8.444, 0.504, 11.562], [1.081, 9.175, 14.091], [6.95, 0.601, 12.277], [5.403, 3.307, 6.94], [3.148, 7.397, 8.144], [1.824, 9.548, 8.468], [3.17, 6.574, 6.739], [3.683, 3.306, 8.918], [4.172, 9.455, 9.535], [6.425, 8.376, 10.484], [8.229, 3.422, 11.264], [8.892, 7.871, 11.168], [1.323, 5.346, 12.801], [4.183, 8.589, 12.059], [0.199, 6.823, 6.49], [8.494, 9.266, 7.061], [4.538, 7.1, 6.011], [6.724, 8.22, 5.49], [1.078, 3.795, 12.451], [3.317, 9.18, 16.341], [7.877, 6.436, 7.124], [0.592, 8.653, 9.055], [4.713, 6.335, 11.194], [10.077, 9.801, 9.539], [8.992, 0.404, 10.031], [-0.114, 7.702, 11.728], [9.266, 8.084, 15.773], [7.638, 0.006, 9.3], [7.362, 7.388, 11.409], [6.993, 10.256, 13.644], [3.407, 5.007, 6.991], [8.854, 4.558, 8.919], [2.525, 6.2, 12.137], [5.357, 8.448, 6.428], [1.192, 0.268, 14.398], [4.016, 9.436, 6.77], [6.791, 0.976, 15.918], [8.147, 7.855, 6.279], [7.968, 3.675, 6.66], [6.979, 1.038, 6.952], [7.304, 10.127, 7.773], [6.905, 3.613, 12.22], [5.703, 5.395, 10.394], [8.703, 9.591, 15.473], [4.506, 4.257, 7.907], [0.11, 7.644, 7.892], [5.345, 5.358, 8.82], [6.867, 7.432, 12.896], [3.329, 9.028, 8.219], [9.567, 7.525, 5.511], [6.842, 2.643, 7.288], [0.032, 6.273, 12.466], [8.903, 1.502, 14.359], [5.656, 0.133, 11.398], [7.907, 0.382, 14.931], [5.713, 3.952, 11.142], [8.744, 5.214, 18.153], [7.205, 5.97, 10.604], [3.922, 6.96, 12.469], [0.203, 8.946, 12.733], [4.075, 3.675, 14.265], [10.372, 3.44, 23.829], [3.419, 9.021, 18.499], [10.304, 7.679, 19.838], [10.37, 10.13, 22.304], [5.121, 9.012, 22.017], [6.974, 5.125, 20.132], [5.134, 6.435, 19.634], [5.12, 6.29, 21.817], [5.121, 3.761, 22.007], [6.869, 3.441, 23.827], [3.5, 2.376, 19.625], [8.62, 9.016, 22.011], [5.134, 1.095, 19.738], [6.871, 4.879, 22.298], [10.373, 6.246, 23.769], [10.368, 0.997, 23.781], [1.733, 2.889, 15.248], [1.62, 9.011, 22.012], [10.363, 5.122, 20.208], [3.284, 5.114, 20.087], [1.62, 7.538, 23.401], [3.309, 10.365, 20.169], [3.254, 3.968, 18.286], [8.622, 3.766, 22.015], [8.76, 10.339, 18.249], [1.667, 7.845, 18.025], [8.76, 2.682, 18.106], [5.4, 2.492, 15.408], [5.128, 1.04, 21.82], [8.621, 6.293, 21.815], [3.368, 8.686, 23.831], [6.876, -0.022, 20.188], [3.332, 7.63, 20.026], [1.632, -0.05, 18.11], [7.083, 3.992, 18.171], [1.621, 2.292, 23.406], [8.597, 6.483, 19.72], [5.12, 7.54, 23.404], [6.981, 7.585, 19.4], [6.628, 2.365, 19.31], [10.373, 4.877, 22.298], [3.371, 6.244, 23.773], [1.625, 6.288, 21.815], [10.369, 8.688, 23.828], [3.371, 10.125, 22.303], [10.454, 9.19, 18.519], [6.87, 6.247, 23.772], [6.871, 8.689, 23.83], [8.622, 1.045, 21.82], [1.655, 1.303, 19.705], [1.623, 3.758, 22.011], [1.757, 5.361, 14.402], [3.372, 3.438, 23.828], [3.372, 4.876, 22.298], [8.62, 7.543, 23.4], [5.122, 2.293, 23.402], [3.373, 0.996, 23.772], [8.533, 1.234, 19.621], [1.617, 1.038, 21.823], [4.822, 7.648, 18.042], [8.717, 6.815, 15.045], [6.871, 10.131, 22.305], [10.381, 3.814, 18.626], [10.469, 10.38, 20.162], [4.14, 2.508, 16.915], [8.621, 2.292, 23.406], [4.975, 10.384, 18.158], [1.527, 2.621, 18.05], [6.875, 0.998, 23.78], [1.48, 5.158, 18.23], [4.268, 0.859, 14.764], [1.618, 6.52, 19.722], [4.77, 9.21, 14.562], [6.762, 9.071, 17.736], [6.663, 6.259, 14.731], [0.397, 8.332, 15.376], [10.387, 2.383, 20.024], [2.425, 7.164, 15.957], [1.296, 2.926, 7.972], [6.524, 2.099, 12.725], [4.44, 6.809, 13.991], [3.576, 2.346, 11.496], [5.145, 4.843, 18.372], [2.639, 0.943, 16.231], [0.289, 2.196, 13.809], [6.225, 8.254, 15.788], [9.177, 7.969, 17.392], [3.187, 5.012, 16.374], [6.556, 3.968, 16.245], [7.057, 4.523, 13.462]]}, "notes_on_the_results": {"known_limit": "Where our DFT code holds a lanthanide's 4f shell in the core, it uses pslibrary's PAW files with an added f projector. That projector was set by agreement with VASP, so a repeat in VASP isn't wholly independent. "}, "run_times": ["melt and quench of 2 cells with the learned potential PET-MAD, 64 runs (162 atoms): 2,013 to 7,165 s each on 4 vCPUs (AMD EPYC, Intel Xeon).", "r²SCAN relaxation in our DFT code, 127 runs (162 atoms): 134 to 1,082 s each on 16 vCPUs (AMD EPYC, Intel Xeon).", "HSE06 single point in our DFT code, 4 runs (162 atoms): 441 to 840 s each on 16 vCPUs (AMD EPYC, Intel Xeon)."]}